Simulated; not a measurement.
{"formula": "C8H9NO9Zn", "space_group": "P-1", "property": "spin–orbit splittings at the band edges", "method": {"name": "r²SCAN with spin–orbit coupling", "program": "dft", "known_error": "In our tests on 11 semiconductors with no atom heavier than tellurium, r²SCAN's split-off energies were typically 5% under the measured ones (in Carrier and Wei, arXiv:cond-mat/0403409), while its gaps are usually too narrow, and its spin splittings have had only one test against measurement (Sakano et al., arXiv:1205.3005)."}, "notes": ["The bands, and so the gap, were made self-consistent with spin–orbit coupling, with no atom moved.", "The crystal has an inversion, which with time reversal keeps every level twofold, so no band's spins are split.", "Coordinates of k are in the reciprocal axes of the conventional cell.", "The remaining notes are on the crystal's structure and ground state.", "The gap in r²SCAN+rVV10 is typically 20 to 30% too narrow, by our tests."], "structure": {"cell": {"a": 6.878, "b": 7.21, "c": 10.612, "alpha": 97.47, "beta": 91.79, "gamma": 100.31}, "sites": [["N", "2i", 0.158, 0.139, 0.0931], ["H", "2i", 0.029, 0.4887, 0.3384], ["H", "2i", 0.0942, 0.1369, 0.44], ["H", "2i", 0.135, 0.3389, 0.5263], ["H", "2i", 0.1934, 0.9452, 0.2744], ["H", "2i", 0.1818, 0.513, 0.1004], ["H", "2i", 0.2501, 0.4726, 0.3171], ["H", "2i", 0.2738, 0.005, 0.8679], ["H", "2i", 0.2862, 0.6993, 0.925], ["H", "2i", 0.3509, 0.0999, 0.3542], ["Zn", "2i", 0.2645, 0.7789, 0.4863], ["C", "2i", 0.2239, 0.4448, 0.011], ["C", "2i", 0.2242, 0.2502, 0.993], ["C", "2i", 0.2773, 0.1566, 0.8807], ["C", "2i", 0.2821, 0.547, 0.9125], ["C", "2i", 0.3279, 0.2589, 0.7807], ["C", "2i", 0.3324, 0.4556, 0.797], ["C", "2i", 0.3752, 0.1539, 0.6574], ["C", "2i", 0.3862, 0.5759, 0.693], ["O", "2i", 0.0351, 0.2262, 0.4975], ["O", "2i", 0.055, 0.2035, 0.1732], ["O", "2i", 0.16, 0.5633, 0.3308], ["O", "2i", 0.2055, 0.9809, 0.0917], ["O", "2i", 0.244, 0.9915, 0.3614], ["O", "2i", 0.2475, 0.5754, 0.6107], ["O", "2i", 0.3218, 0.9763, 0.6428], ["O", "2i", 0.4449, 0.3251, 0.2995], ["O", "2i", 0.4646, 0.251, 0.5789]], "relaxed_in": "r²SCAN+rVV10", "starting_structure": "a measured one from the Crystallography Open Database"}, "values": {"r²SCAN_gap_without_the_coupling_eV": 2.63, "r²SCAN_gap_with_the_coupling_eV": 2.63, "valence_top_at": "near k = (0.08, −0.17, 0.33)", "conduction_bottom_at": "Γ", "valence_spin_splitting_meV": 0, "valence_spin_splitting_coefficient_α_eV_Å": 0, "conduction_spin_splitting_meV": 0, "conduction_spin_splitting_coefficient_α_eV_Å": 0}, "ground_state": {"method": "r²SCAN+rVV10", "program": "dft", "energy_above_hull_meV_per_atom": 247, "magnetic_order": "none"}, "notes_on_the_results": {"notes": ["Without the coupling, neither edge is a threefold level that lies clear of the other bands, so no split-off energy is given.", "The remaining notes are on the crystal's structure and ground state.", "Its volume ends 6% smaller than in the measured structure from which it began. The calculation leaves out thermal and zero-point expansion."]}, "run_times": {"this_property": ["r²SCAN single point, 2 runs (56 atoms): 13 s (24 k-points) and 35 s (80 k-points) on 16 vCPUs (AMD EPYC).", "r²SCAN single point with band energies, 3 runs (56 atoms, 24 k-points): from 14 s (bands at 22 k-points) to 40 s (bands at 107 k-points) on 16 vCPUs (AMD EPYC), summing to 71 s.", "r²SCAN+SOC single point with band energies (56 atoms, 24 k-points, with a search for the band edges over many further k-points): 35 s on 16 vCPUs (AMD EPYC).", "Together these used 41 vCPU-minutes."]}}